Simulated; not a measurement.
{"formula": "Ba2Ag4Zn3Ga", "space_group": "P-4m2", "property": "orbital make-up of the electronic states", "method": {"name": "r²SCAN, with Löwdin's projections of the states", "program": "our DFT code", "known_error": "In our tests on 61 crystals, our DFT code and VASP agreed within 0.05 eV on a centre and 1 point on a share nine times in ten, but another choice of orbitals often changes a share by 10 to 60% of itself, and typically moves a centre by 0.1 eV, or by 0.3 for an early metal's d and 0.7 for a metal's p."}, "notes": ["Our DFT code projects the states on free atoms' orbitals, made orthogonal by Löwdin's method, and our own script averages over energy, so counts and shares are approximate.", "A shell's centre is the mean energy of the middle 80% of its filled states, over all its element's atoms, and its marks are the means around their 10% and 90% points. Its count includes its share of the bonds, so a formally empty shell has one too.", "In our tests against measurement (in arXiv:1505.05245 and arXiv:2007.11150), r²SCAN put the d states of Zn and Cd 1.6 to 3.2 eV too high.", "Energies are from the Fermi level, and states are counted down to −12 eV, or −17 for Ba 5p, Zn 3d, Ga 4s and Ga 4p. A shell may have gaps between its marks, so its centre is a mean and needn't be a level. Weight in a distant band can pull a mark far out, and the centre too.", "Densities of states are of both spins, and are converged to about 5%, except beside narrow peaks and in dips. Those at the Fermi level are averaged over about 0.1 eV, so beside a steep edge they take in its tail.", "The empty d shell of Ba is projected on for the shares, and not for the counts.", "The d shell of Ba is wide enough to take in part of the neighbours' states, so its weight at the Fermi level can be too high.", "These states are calculated without spin–orbit coupling, which would split Ba 5p."], "caution": "Some of these results are doubtful; see the notes after them.", "values": {"filled_shells": {"Ba 5p": {"electrons_per_atom": 6.0, "centre_eV": -13.83, "lower_mark_eV": -13.9, "upper_mark_eV": -13.6}, "Ag 4d": {"electrons_per_atom": 9.9, "centre_eV": -5.09, "lower_mark_eV": -6.0, "upper_mark_eV": -4.5}, "Zn 3d": {"electrons_per_atom": 10.0, "centre_eV": -7.49, "lower_mark_eV": -7.6, "upper_mark_eV": -7.1}, "Ga 4s": {"electrons_per_atom": 1.6, "centre_eV": -5.95, "lower_mark_eV": -7.8, "upper_mark_eV": -1.9}, "Ga 4p": {"electrons_per_atom": 2.9, "centre_eV": -2.17, "lower_mark_eV": -6.0, "upper_mark_eV": -0.3}}, "states_at_the_fermi_level_per_eV_per_atom": 0.48, "mean_states_per_eV_per_atom_in_ranges_from_the_fermi_level": {"−1.5 to 0 eV": 0.37, "−0.3 to 0 eV": 0.44, "0 to 0.3 eV": 0.51, "0 to 1.5 eV": 0.52}, "shares_at_the_fermi_level_percent": {"Ba 5d": 30, "Ga 4p": 20, "Ag 4d": 3, "Ga 4s": 1, "the rest": 47}, "states_at_the_fermi_level_per_eV_per_atom_of_its_element": {"Ba 5d": 0.71, "Ag 4d": 0.037, "Zn 3d": 0.005, "Ga 4s": 0.037, "Ga 4p": 0.95}}, "structure": {"cell": {"a": 4.746, "c": 10.342}, "sites": [["Ba", "2g", 0, 0.5, 0.2484], ["Ag", "1a", 0, 0, 0], ["Ag", "1b", 0.5, 0.5, 0], ["Ag", "2g", 0, 0.5, 0.6219], ["Zn", "1c", 0.5, 0.5, 0.5], ["Zn", "2g", 0, 0.5, 0.8815], ["Ga", "1d", 0, 0, 0.5]], "relaxed_in": "r²SCAN", "starting_structure": "a calculated one from the Alexandria database"}, "ground_state": {"method": "r²SCAN", "program": "our DFT code", "energy_above_hull_meV_per_atom": 64, "magnetic_order": "none"}, "notes_on_the_results": {"notes": ["Within 1.5 eV of the Fermi level the density of states, per eV and atom and averaged over about 0.1 eV, is highest (0.66) at +0.65 eV. Within 1.5 eV of the Fermi level it is lowest (0.26) at −1.25 eV.", "The rest of the states lies in shells that aren't named, such as most elements' outer s, or in no orbital, as between the atoms. At the Fermi level it is so large that the named shells are a poor description. Most metals' empty p shells aren't projected on, so their neighbours' counts and shares take in part of that weight."]}, "run_times": {"this_property": ["Our DFT code, r²SCAN single point with density of states, 2 runs (10 atoms, 256 k-points, 1,372-point k-mesh for the density of states): 49 to 50 s each on 16 vCPUs (AMD EPYC).", "Of these, the runs added for the analysis of the shells (methods run: r²SCAN) used 13 vCPU-minutes.", "Of these, the runs added for the analysis of the Fermi level (methods run: r²SCAN) used 13 vCPU-minutes.", "A calculation may also rest on runs that weren't added for it."]}}